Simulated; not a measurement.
{"material": "amorphous Ge₂₂As₁₉Se₃₁Te₂₈", "family": "infrared chalcogenide glasses", "design": {"base": "Ge", "second": "Te", "second_percent": 28, "third": "Se", "third_percent": 31, "fourth": "As", "fourth_percent": 19}, "nominal_atomic_percent": {"As": 19.0, "Ge": 22.0, "Se": 31.0, "Te": 28.0}, "method": "One cell of this glass, which learned potentials quenched from the melt and DFT then relaxed. One cell's values scatter about the glass's. The melts were cooled under a load, which was chosen to bring six trial glasses near their measured densities. So fast a quench leaves more disorder than a real glass has, and the composition may really crystallise or unmix. VASP then calculated the cells in r²SCAN+rVV10 at one k-point, without spin. A learned potential proposes how the ions follow a strain or a field, and directions in which it slides are pinned. That can leave one cell's modulus a fifth too high. The moduli are Voigt's averages, an upper bound. Neighbours are counted within 0.4 Å of the sum of their covalent radii but not across four-membered rings, and their means are over the atoms. The mean bond length averages each kind of bond's median. The formation energy is from the elements' crystals and molecules, with no correction. The electrons' responses are plain r²SCAN's. The spectrum is of independent electrons on a finer mesh, with the empty bands raised by HSE06's shift. Tauc's line is fitted where α is 100,000 to 400,000 per cm. The index is at 1550 nm, from that spectrum alone. The index leaves out the defects' absorption, below the Tauc gap or under 0.25 eV in r²SCAN. A nearly gapless cell's index can be a fifth from the others'.", "check_against_measurements": {"summary": "Against measurements on chalcogenide films and glasses, this method's mean error, and its root-mean-square error in a change, were: density 3% low and 4% (32 cases, and 1 with no value); Young's modulus 14% low and 20% (32 cases); index 7% high and 11% (18 cases); dielectric constant κ 4% high and 24% (8 cases, and 2 with no value); Tauc gap 22% low and 29% (27 cases). Over amorphous materials of all sorts, they were 1% high and 2% for 50 bond lengths, and 1% high and 13% for 53 coordination numbers. Between like materials the Tauc gap did no better than predicting no change. There were too few cases to judge dielectric constant κ. No formation energy or thermal conductivity was compared.", "properties": {"density": {"bar": "met", "least_change_taken_as_resolved": "10%"}, "Young's modulus": {"bar": "missed, with an error in a change of 20%, against a bar of 13% and 44% for predicting no change", "least_change_taken_as_resolved": "22%"}, "refractive index": {"bar": "missed, with an error in a change of 11%, against a bar of 3.5% and 22% for predicting no change", "least_change_taken_as_resolved": "13%"}, "mean bond length": {"bar": "missed, with an error in a change of 2.7% among films, against a bar of 2% and 22% for predicting no change", "least_change_taken_as_resolved": "4%"}, "mean coordination number": {"bar": "missed, with an error in a change of 13% (15% among films), against a bar of 10% and 69% for predicting no change", "least_change_taken_as_resolved": "17%"}}, "failed": {"Tauc gap, between like materials": "an error in a change of 29%, against a bar of 9% and 24% for predicting no change"}}, "atoms_in_the_cell": {"As": 18, "Ge": 21, "Se": 30, "Te": 27}, "density_g_per_cm3": 4.694, "youngs_modulus_gpa": 18.8, "mean_coordination": 2.646, "mean_bond_length_angstrom": 2.508, "formation_energy_ev_per_atom": -0.052, "static_dielectric_constant": 11.942, "refractive_index": 3.053, "tauc_gap_ev": 1.156, "bulk_modulus_gpa": 14.891, "shear_modulus_gpa": 7.289, "electronic_dielectric_constant": 8.53, "hse06_gap_between_levels_at_gamma_ev": 1.431, "failures": [], "structure_from_the_learned_potential": {"cubic_cell_side_angstrom": 14.524, "positions_angstrom": {"As": [[2.349, 12.45, 14.274], [3.122, 12.786, 11.952], [12.734, 9.224, 3.184], [4.994, 9.286, 12.274], [6.399, 2.171, 6.791], [9.681, 3.651, 14.286], [0.971, 0.474, 4.957], [5.575, 4.196, 9.319], [6.238, 2.219, 10.709], [7.221, 5.805, 0.423], [8.127, 3.894, 1.692], [12.875, 13.22, 6.46], [4.629, 5.91, 3.616], [3.868, 9.373, 0.021], [5.072, 2.005, 3.718], [6.725, 4.607, 12.748], [0.488, 12.282, 5.659], [6.825, 0.642, 4.863]], "Ge": [[8.605, 8.027, 12.193], [0.608, 10.871, 8.499], [1.245, 4.582, 6.817], [7.149, 0.067, 0.809], [12.904, 3.027, 13.365], [9.779, 1.228, 14.1], [0.507, 7.315, 9.501], [10.25, 11.125, 11.147], [4.944, 5.412, 1.22], [1.172, 0.878, 12.842], [6.235, 2.248, 1.583], [12.412, 5.886, 7.069], [3.891, 9.391, 4.589], [9.835, 3.417, 6.016], [4.657, 12.946, 3.26], [3.603, 2.801, 8.952], [10.51, 9.919, 0.12], [10.275, 9.162, 3.635], [8.255, 1.128, 8.031], [2.167, 6.343, 3.507], [11.733, 6.003, 4.624]], "Se": [[8.57, 9.591, 10.424], [1.795, 8.28, 4.776], [11.81, 3.612, 0.882], [0.766, 4.697, 4.47], [1.756, 9.317, 9.905], [0.63, 2.818, 14.107], [7.572, 3.754, 5.33], [13.68, 0.923, 6.446], [5.631, 13.159, 5.398], [2.149, 6.447, 7.973], [8.576, 2.216, 10.13], [3.485, 0.437, 2.802], [12.697, 10.223, 1.029], [2.778, 2.787, 6.732], [10.207, 1.178, 6.682], [7.775, 0.388, 13.045], [1.872, 3.319, 10.494], [4.348, 3.243, 0.432], [14.046, 10.085, 6.58], [6.862, 8.722, 13.689], [11.347, 3.699, 4.206], [2.042, 12.481, 7.533], [0.201, 13.416, 13.739], [9.618, 7.084, 4.584], [13.687, 3.999, 7.743], [10.765, 8.014, 13.214], [5.41, 8.134, 3.2], [2.99, 11.254, 3.393], [12.736, 6.84, 2.57], [8.892, 9.412, 1.737]], "Te": [[9.515, 0.103, 1.928], [6.937, 8.051, 6.964], [7.811, 13.15, 8.495], [0.845, 6.56, 1.231], [9.305, 11.134, 5.014], [4.805, 9.769, 7.034], [4.595, 5.513, 11.382], [14.173, 0.025, 2.812], [4.835, 0.48, 9.142], [0.271, 6.373, 11.939], [1.418, 10.016, 13.956], [12.273, 12.812, 3.913], [10.542, 12.78, 9.162], [5.55, 11.841, 11.875], [13.703, 12.316, 10.155], [12.653, 10.116, 11.526], [9.6, 12.046, 13.476], [9.054, 9.777, 7.375], [12.588, 7.866, 8.749], [3.259, 6.789, 14.243], [10.118, 5.122, 7.944], [5.989, 12.282, 1.128], [0.52, 1.161, 10.328], [11.813, 0.805, 12.524], [12.54, 4.838, 11.506], [3.751, 0.611, 12.973], [8.506, 5.684, 11.159]]}}, "structure_relaxed_by_dft": {"cubic_cell_side_angstrom": 14.54, "positions_angstrom": {"As": [[2.194, 12.382, 14.082], [3.161, 12.771, 11.86], [12.732, 9.974, 3.461], [5.104, 9.359, 12.326], [6.443, 2.206, 6.806], [9.706, 3.906, 14.206], [0.875, 0.161, 4.597], [5.564, 4.24, 9.332], [6.284, 2.274, 10.733], [7.189, 5.914, 0.47], [8.236, 4.039, 1.696], [12.977, 13.041, 6.313], [4.527, 5.87, 3.695], [3.834, 9.315, 14.485], [5.053, 1.983, 3.73], [6.742, 4.661, 12.803], [0.517, 12.253, 5.209], [6.714, 0.571, 4.966]], "Ge": [[8.679, 8.138, 12.242], [0.289, 10.752, 8.194], [1.202, 4.417, 6.862], [7.424, 0.18, 1.026], [12.951, 3.152, 13.292], [9.817, 1.466, 13.939], [0.488, 7.242, 9.451], [10.306, 11.232, 11.206], [4.917, 5.409, 1.267], [1.071, 0.832, 12.769], [6.385, 2.317, 1.681], [12.422, 5.651, 7.124], [3.86, 9.418, 4.649], [9.88, 3.329, 5.875], [4.778, 12.926, 3.398], [3.627, 2.739, 8.973], [10.655, 9.94, 0.198], [10.341, 9.306, 3.791], [8.307, 1.111, 8.018], [2.077, 6.414, 3.636], [11.938, 6.029, 4.69]], "Se": [[8.553, 9.736, 10.501], [1.698, 8.442, 4.808], [11.837, 3.734, 0.786], [0.724, 4.664, 4.543], [1.535, 9.35, 9.689], [0.61, 2.741, 14.114], [7.629, 3.633, 5.161], [13.668, 0.823, 6.079], [5.212, 13.353, 5.675], [2.117, 6.318, 7.942], [8.609, 2.21, 10.133], [3.785, 0.337, 2.471], [12.85, 10.228, 1.084], [2.761, 2.646, 6.765], [10.246, 1.108, 6.635], [7.769, 0.423, 13.179], [1.9, 3.296, 10.502], [4.524, 3.21, 0.404], [13.309, 9.982, 6.656], [6.95, 8.801, 13.774], [11.38, 3.761, 4.1], [1.93, 12.171, 7.189], [0.031, 13.375, 13.545], [9.918, 7.297, 4.983], [13.687, 3.766, 7.807], [10.863, 8.086, 13.23], [5.367, 8.094, 3.315], [3.112, 11.248, 3.266], [12.923, 7.152, 2.867], [9.099, 9.158, 1.777]], "Te": [[9.882, 0.54, 1.832], [6.843, 8.098, 7.247], [7.872, 13.142, 8.474], [0.714, 6.599, 1.403], [8.948, 11.113, 5.07], [4.715, 9.799, 7.115], [4.578, 5.514, 11.465], [13.971, 14.058, 2.499], [4.961, 0.473, 9.166], [0.378, 6.348, 11.911], [1.481, 9.902, 13.531], [11.917, 12.697, 3.883], [10.623, 12.865, 9.192], [5.483, 11.941, 12.727], [13.764, 12.338, 10.037], [12.696, 10.182, 11.462], [9.697, 12.081, 13.607], [9.017, 9.83, 7.49], [12.503, 7.508, 8.907], [3.184, 6.698, 14.33], [10.044, 4.967, 7.858], [6.937, 12.38, 2.042], [0.46, 1.203, 10.261], [11.777, 1.03, 12.284], [12.576, 4.976, 11.44], [3.655, 0.602, 12.895], [8.469, 5.814, 11.159]]}}, "run_times": ["melt and quench on a learned NEP in LAMMPS, and an anneal on PET-MAD-S 1.6, 6 runs (96 to 104 atoms): 767 to 1,018 s each on 4 vCPUs (AMD EPYC).", "r²SCAN+rVV10 relaxation in VASP, 6 runs (96 to 104 atoms): 471 to 1,469 s each on 16 vCPUs (AMD EPYC, Intel Xeon).", "r²SCAN response to a field in VASP, 4 runs (96 to 104 atoms): 1,263 to 3,302 s each on 16 vCPUs (AMD EPYC, Intel Xeon).", "r²SCAN+rVV10 force constants in VASP, 4 runs (96 to 104 atoms): 574 to 820 s each on 16 vCPUs (AMD EPYC, Intel Xeon).", "r²SCAN+rVV10 elastic constants in VASP, 6 runs (96 to 104 atoms): 778 to 2,311 s each on 16 vCPUs (AMD EPYC, Intel Xeon).", "HSE06 levels in VASP, 4 runs (96 to 104 atoms): 225 to 316 s each on 16 vCPUs (AMD EPYC, Intel Xeon).", "r²SCAN optical spectrum in VASP, 4 runs (96 to 104 atoms): 353 to 830 s each on 16 vCPUs (AMD EPYC)."]}